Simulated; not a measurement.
{"film": "amorphous In–Ga–Zn oxide (In:Ga:Zn = 3:1:2)", "defect": "one added F", "series": "Added F atoms in amorphous In–Ga–Zn oxide (In:Ga:Zn = 3:1:2), from site to site", "method": "Plane-wave PAW DFT in our DFT code, at the one k-point (¼, ¼, ¼) and at the film's own fixed lattice. r²SCAN found the structures, with the middle of a smooth cutoff at 330 eV in the searches and then at 540 eV. HSE06, DD-PBE0 and HISS are single points at those structures, at 510 eV. DD-PBE0 has 1/ε∞ = 0.26 of exact exchange, by the film's calculated ε∞, and HISS is a double range-separated hybrid. An even number of electrons was relaxed without spin, and then tested for a lower magnetic state in r²SCAN, but not in the hybrids. \"HSE06, relaxed\" is no single point, but has each structure converged again in HSE06. At each charge DFT relaxed starting structures about the site. Where a first round of those gave a form of the wanted sort, with an even number of electrons, a learned potential proposed more. The lowest form of that sort was taken, which needn't be the lowest in the cell. Where hops were searched, it then settled, step by step, into any lower minimum that it reaches with its charge kept, either over less than 0.2 eV or, if that minimum is no hop away, by a way no higher than its lowest hop. The film wasn't annealed about it. Only the ion F⁻ was searched, between the film's atoms or in the place of an O that it pushes out. The first starts lay within about 3.5 Å of the chosen O, and were followed wherever they relaxed to. A formation energy has the Fermi level at the same method's conduction edge, counts F from ½F₂ at rest, and has Kumagai and Oba's correction for a charge's images. The edges are from a 2×2×2 mesh through Γ. Electrons that spread over more than a quarter of the atoms are the band's, and give no value. Atoms' charges and spins, lengths and harmonic wavenumbers are r²SCAN's, the last with all but the defect's own atoms held. A free energy adds the ideal gases, those atoms' modes and an O₂'s spin states, less the chosen O's three modes for each O of the film that those atoms include or replace, and no other change in the film's vibrations or edges. To see whether the glass itself had relaxed, each of r²SCAN's forms was undone and relaxed, which can miss a gain. A form one hop away wasn't, and may include one. It's the end of a hop that was recorded, and others may end lower. In, Ga and Zn count as bonded to O, F or N within 2.65, 2.35 and 2.5 Å, and to Cl within 0.35 more. Two anions are bonded within 2.1 Å, or 2.3 with Cl. A metal's count of O leaves out an added O₂. Its bond to O is broken or made if it passes that length by 0.15 Å on both sides. Coordinates are in Å from the middle of the defect's anions, or from the O that has most of a lone hole, as are a form's distances to the chosen site and to other forms. The film's change leaves out any atom that is added or taken out, with its bonds.", "film's_making": "The film is modelled by 7 cubic, periodic and stoichiometric cells of 168 atoms, with no surface and no hydrogen of their own. A learned potential cooled each from a melt, at 10 K/ps from 1,900 to 700 K, at no pressure. 1 more of this film's cells was dropped for beginning to crystallise. r²SCAN relaxed the cells to zero pressure, though a cube keeps a shear stress of about 1 GPa, and aged them: it put a vacancy (neutral, and +2) or a proton at each O, or a hydride beside each metal atom, relaxed, undid that and relaxed again, and kept any form that was over 0.04 eV lower with no O–O or metal–metal bond. A wider search can still find lower ones. A sputtered or ALD film isn't made so, and its structure may differ.", "known_errors": "At 30 sites of ten such defects in three compositions, r²SCAN's search was repeated with up to twice the starts and other random shakes. Of their 55 forms, 51 kept their energy within 0.05 eV. The other four differed by 0.3 to 0.5 eV (20 to 35% of r²SCAN's mean gap), two each way, so a search can miss a lower form. In cells four times as large, relaxed again in r²SCAN at the lower cutoff and with no new search, 55 formation energies moved by 0.13 eV, and 39 levels by 0.12 (root mean squares; both about 9% of that gap). Those of charged added O, of two holes and of two trapped electrons moved by up to 0.5. At the same structures, 16 r²SCAN levels differed in VASP by 0.04 eV, and 47 formation energies by 0.08 (root mean squares; 3 and 6% of that gap).", "lab_check": "No energy or level of this defect in an amorphous film was compared with a measurement, so those and their trends with composition are unchecked. In crystals, the enthalpies of making ZnF₂ and GaF₃ from their metals' oxides and F₂, with O₂ given off, were compared with measured ones, at 298 K and with r²SCAN's harmonic modes. HSE06's were 2.5% off (0.05 eV for each F; a root mean square), within our bar of 0.2 eV, r²SCAN's and DD-PBE0's 3%, and HISS's 6%. HSE06's gap of amorphous InGaZnO₄ is 21% under measured ones, and DD-PBE0's and HISS's are 8 to 9% over.", "cell": {"atoms": "In36 Ga12 Zn24 O96", "side_Å": 13.01, "film's_density_g/cm³": 6.19}, "site": "cell 5, site 86, an O that was chosen at random, apart from its cell's others", "cell's_gap_eV": {"r²SCAN": 1.22, "HSE06": 2.31, "DD-PBE0": 3.1, "HISS": 3.22, "HSE06, relaxed": 2.38}, "calculated_static_permittivity_in_the_correction": 13.9, "charges": [{"charge": "−1", "starting_structures": "54", "it_is": "a fluoride ion", "its_anions": [{"atom": "F", "its_metals_(and_how_many_O_each_has)": "Ga at 2.22 Å (4 O), In at 2.28 Å (5 O), In at 2.44 Å (5 O)", "Bader_charge_e": -0.82}], "from_the_chosen_site_Å": 5.82, "film's_change": {"furthest_move": "O by 1.99 Å", "move_over_0.5_Å": "8 O, 2 Zn, 1 In and 1 Ga", "bonds_broken": "2 In–O and 2 Zn–O", "bonds_made": "4 In–O and 3 Zn–O"}, "atoms_within_3.5_Å_xyz": "F 0.00 0.00 0.00; Ga -1.57 1.53 -0.39; In 1.72 -0.64 -1.36; In -0.60 -2.11 1.07; O -1.81 1.42 1.45; O 1.22 -2.47 -0.14; O -2.19 0.37 -1.64; O -0.16 2.78 -0.20; O 0.20 -1.07 -2.71; O 0.78 -1.54 2.45; In 0.05 2.15 2.10; Zn -1.68 -1.43 -2.12; O 3.13 -0.30 0.23; O -1.98 -2.47 -0.54; O 2.17 1.35 -2.17; O 1.99 1.59 2.33", "its_own_atoms'_wavenumbers_cm⁻¹": [291, 224, 186], "formation_energy_eV": {"r²SCAN": -3.39, "HSE06": -3.22, "DD-PBE0": -3.6, "HISS": -3.89, "HSE06, relaxed": -3.26}, "of_which_the_images'_correction_in_r²SCAN_eV": 0.1, "to_add_for_a_free_energy_eV": {"against": "1 bar of F₂"}}], "notes": ["At charge −1, the film doesn't go back once the defect is undone, but in r²SCAN stays 0.11 eV over where it began."], "note_on_the_runs": "A run of rough relaxations has up to four, with the time of all and the steps of the longest.", "run_times": ["rough r²SCAN relaxations of a search, in our DFT code, 17 runs (168 to 169 atoms): 82 to 1,064 s each on 4 vCPUs (AMD EPYC, Intel Xeon).", "relaxations with a learned potential, and not DFT (169 atoms): 10 s on one shared H100.", "r²SCAN relaxation and single point, in our DFT code, 3 runs (168 to 169 atoms): 158 to 307 s each on 8 vCPUs (AMD EPYC).", "single points in HSE06, DD-PBE0, HISS, with the search for lower states, in our DFT code (169 atoms): 45 s on one H100.", "HSE06 relaxation and single point, in our DFT code (169 atoms): 23 s on one H100.", "r²SCAN force constants by finite differences, in our DFT code, 2 runs (168 to 169 atoms): 196 to 410 s each on 8 vCPUs (AMD EPYC, Intel Xeon).", "the molecule F₂ in each method, with its modes, in our DFT code (2 atoms): 148 s on 8 vCPUs (AMD EPYC).", "rough r²SCAN relaxations of a search, in our DFT code (168 atoms): 72 s on 8 vCPUs (AMD EPYC).", "single points in HSE06, DD-PBE0, HISS, with the search for lower states, in our DFT code (168 atoms): 47 s on one H200.", "HSE06 relaxation and single point, in our DFT code (168 atoms): 25 s on one H200.", "single points in r²SCAN, HSE06, DD-PBE0, HISS, with the search for lower states, in our DFT code (168 atoms): 123 s on one H200.", "single points in HSE06, with the search for lower states, in our DFT code (168 atoms): 37 s on one H200."]}